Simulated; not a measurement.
{"formula": "Ge2SiAs3", "space_group": "C2/m", "property": "point defect", "of": {"defect": "S on As's site", "site": ["As", "4i", 0.3406, 0, 0.3256]}, "method": {"name": "r²SCAN+rVV10 supercell at one k-point, searched from several starting structures in PBEsol, corrected for its size, and set against HSE06's band edges", "program": "VASP 6.6.1, with our DFT code for the band edges and the permittivity, and pydefect 0.10.1 for the correction"}, "notes": ["Charges from +1 to −1 were calculated, in a supercell of 48 atoms whose images lie 9.8 Å apart. There, at one mean-value k-point, away from Γ, VASP relaxed 13 defect structures with PBEsol, and then, with r²SCAN+rVV10, the best at each charge that the defect held. A relaxation stops, often at its first step in the second functional, once it is predicted to gain under 4 meV more in the first or 8 meV in the second, and that gain is counted. One that runs out of steps may have up to 50 meV left. The size correction (after Kumagai and Oba) uses a static permittivity of 10.0 to 13.4 by axis. Of three sites it is on the one that is lowest at a charge of +1, by 0.05 and 0.09 eV in PBEsol. Its other charges were started only there, and on another site its levels may differ.", "Only the nearest neighbours are listed, so longer bonds may be left out."], "caution": "The crystal's structure or ground state is in some doubt; see the notes after the results.", "values": {"host_band_gap_eV": 1.1, "stable_charges": [1, 0], "transition_levels": [{"charges": "+1/0", "above_valence_band_eV": 1.06, "below_conduction_band_eV": 0.04, "kind": "shallow donor"}], "formation_energy_with_fermi_level_at_valence_band_top_eV": {"+1": 0.67, "0": 1.73, "-1": 2.97}, "formation_energy_with_fermi_level_in_mid_gap_eV": 1.22, "growth_for_these_energies": {"favours_the_defect": "most", "chemical_potentials_from_elements_at_0_K_eV": {"S": -1.07, "As": -0.11}, "in_equilibrium_with": ["elemental Ge", "solid GeAs from the Materials Project", "solid GeSi₂As₃ from OQMD", "solid SiS₂ from the Materials Project"]}}, "structure": {"cell": {"a": 16.115, "b": 3.741, "c": 9.607, "beta": 104.11}, "sites": [["Ge", "4i", 0.0685, 0, 0.0895], ["Ge", "4i", 0.2598, 0, 0.7049], ["Si", "4i", 0.371, 0, 0.5799], ["As", "4i", 0.0385, 0, 0.3313], ["As", "4i", 0.3406, 0, 0.3256], ["As", "4i", 0.3428, 0, 0.9547]], "relaxed_in": "r²SCAN+rVV10", "starting_structure": "a calculated one, made by putting other elements into a structure from the Materials Project or the Crystallography Open Database and relaxing it with the learned potential PET-OMat"}, "ground_state": {"method": "r²SCAN+rVV10", "program": "our DFT code", "energy_above_hull_meV_per_atom": 4, "magnetic_order": "none"}, "notes_on_the_results": {"notes": ["Aligned by the mean electrostatic potential, HSE06's valence-band top lies 0.11 eV below r²SCAN+rVV10's, and its conduction-band bottom 0.22 eV above r²SCAN+rVV10's, whose gap is 0.77 eV with the supercell's settings. Unless it is said below, a deep level stays put while those edges move, so its depth changes by that edge's shift.", "The level (+1/0) is shallow: no deeper state of its electron was found by a search that began in PBEsol, and a hydrogen-like model with a calculated band mass of 0.4 free-electron masses binds it by roughly 0.038 eV. No negative state was found to be stable in the gap (though the crossing (+1/−1) lies only 0.05 eV inside the conduction band).", "At a charge of +1, it has 1 Si at 2.23 Å and 2 Ge at 2.40 Å, where As had 1 Si at 2.37 Å and 2 Ge at 2.44 Å, and lies 0.4 Å off the site.", "At a charge of −1 it or the atoms near it can rearrange, but the best such structure that was found misses being stable by 0.14 eV where it comes nearest: it has 2 Ge at 2.32 Å and 1 Si at 2.67 Å, where As had 1 Si at 2.37 Å and 2 Ge at 2.44 Å, and lies 0.3 Å off the site.", "These energies put the crystal 4 meV per atom above its competing phases of other formulas, which is within the functional's error, so it is taken as level with them, which narrows the chemical potentials' range or fixes them.", "The remaining notes are on the crystal's structure and ground state.", "At its size, the gap in r²SCAN+rVV10 is typically 20 to 40% too narrow, by our tests, and can be under half the real one."], "on_the_method": {"known_error": "Twenty donors' levels were 0.15 eV from measured ones on average, but the seven deeper than 0.1 eV were 0.4 off and the worst 1.4; formation energies were 0.5 eV off for Schottky and Frenkel pairs, nearly all in halides, and a like calculation of neutral oxygen vacancies was 0.8 eV off."}}, "run_times": {"this_property": ["Our DFT code, r²SCAN single point, 2 runs (12 atoms): 9 s (36 k-points) and 20 s (144 k-points) on 4 vCPUs (AMD EPYC).", "Our DFT code, r²SCAN single point with band energies (12 atoms, 96 k-points, bands at 140 k-points): 13 s on 16 vCPUs (AMD EPYC).", "Our DFT code, r²SCAN single point with band energies, 2 runs (12 atoms, 96 k-points): 17 s (bands at 14 k-points) and 18 s (bands at 15 k-points) on 4 vCPUs (AMD EPYC).", "Our DFT code, HSE06 single point with band energies (12 atoms, 60 k-points, bands at 6 k-points): 4.5 min on 16 vCPUs (Intel Xeon).", "Our DFT code, r²SCAN single point with band energies (12 atoms, 81 k-points, bands at 4 k-points): 16 s on 4 vCPUs (Intel Xeon).", "Our DFT code, r²SCAN DFPT Γ-point phonons, permittivity and Born charges with their ground state (12 atoms, 96 k-points, 432-point k-mesh for the density and further k-points of its own for the field's response): 5.2 min on 16 vCPUs (Intel Xeon).", "pydefect, finite-size charge corrections, 12 runs: 2 to 3 s each on 4 vCPUs, summing to 31 s.", "Its runs, timed or not, include those on the perfect crystal, and any on an element, but not those behind its hull of competing phases."]}}